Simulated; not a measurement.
{"formula": "AgPd2F5", "space_group": "C2/m", "property": "phonon spectrum", "method": {"name": "harmonic phonons by finite displacements in r²SCAN", "program": "Our DFT code for the forces and phonopy 4.13 for the interpolation, with our own scripts for the force constants and sums", "known_error": "In our tests of r²SCAN, 11 of 136 crystals with a measured structure had an imaginary mode, and in 7 crystals whose lowest mode was at 20i to 73i cm⁻¹, VASP's lay within 9 cm⁻¹ of it."}, "notes": ["The force constants are from frozen waves at 6 distinct wavevectors, on a superlattice that is at least 12 Å across.", "The LO–TO splitting is from Born charges and ε∞ found by perturbation theory in our DFT code with PBEsol+U, on the crystal as relaxed in PBEsol+U, with a U of 3.5 eV on Pd, so the longitudinal modes and the highest frequency are less sure than the rest.", "The optical frequencies at Γ are without the shift of the longitudinal modes.", "The zone's boundary is listed only where a wave doubles the cell.", "The dispersion's lines are in the reciprocal axes of the conventional cell, and run from Γ up to the wave that doubles the primitive cell. A point with * is interpolated, which is least sure for the lowest branches, and can make a real mode imaginary. At ζ = 0 the longitudinal modes have their shift for that direction. A mode with * that lies below the lowest calculated one may be the interpolation's own error.", "A negative frequency is an imaginary one.", "Wavevectors q are in the reciprocal axes of the conventional cell.", "The remaining notes are on the crystal's structure and ground state.", "r²SCAN can choose the wrong magnetic order, or give one to a crystal that really has none."], "caution": "Some of these results are doubtful; see the notes after them.", "values": {"has_imaginary_modes": true, "most_imaginary_frequency_cm-1": -51, "most_imaginary_at": "q = (1/2, 1/2, 0)", "highest_frequency_cm-1": 550, "optical_frequencies_at_gamma_cm-1": [17, 40, 49, 49, 52, 62, 75, 84, 92, 99, 112, 115, 120, 123, 133, 148, 148, 178, 180, 184, 208, 211, 221, 226, 238, 244, 252, 271, 287, 321, 328, 333, 334, 348, 349, 386, 408, 417, 470, 471, 503, 504, 505, 513, 518], "highest_longitudinal_frequency_at_gamma_cm-1": 548, "frequencies_at_zone_boundary_cm-1": {"q = (1/2, 1/2, 0)": [-51, -34, 32, 40, 44, 45, 57, 65, 66, 77, 81, 87, 94, 97, 115, 115, 130, 133, 144, 168, 172, 178, 181, 212, 216, 218, 228, 233, 239, 280, 288, 296, 306, 306, 315, 327, 339, 365, 408, 410, 430, 460, 485, 496, 504, 505, 515, 550], "q = (1, 0, 0)": [-37, -14, 16, 22, 45, 47, 52, 65, 65, 65, 77, 101, 103, 103, 109, 114, 119, 123, 145, 152, 159, 172, 198, 200, 212, 226, 233, 241, 271, 282, 284, 289, 294, 302, 304, 336, 347, 373, 401, 401, 437, 442, 493, 495, 498, 501, 536, 547], "q = (1/2, 1/2, 1/2)": [-11, 7, 25, 43, 48, 49, 64, 66, 70, 77, 90, 95, 100, 105, 111, 111, 113, 114, 157, 166, 167, 178, 186, 208, 217, 223, 232, 238, 252, 270, 272, 283, 303, 304, 324, 335, 354, 360, 408, 409, 439, 440, 488, 489, 512, 516, 520, 522], "q = (1, 0, 1/2)": [29, 32, 37, 47, 47, 49, 59, 62, 69, 72, 84, 96, 100, 100, 104, 105, 136, 138, 141, 151, 162, 182, 183, 216, 216, 221, 234, 236, 238, 255, 278, 288, 301, 320, 341, 341, 355, 365, 389, 404, 439, 444, 483, 492, 508, 515, 517, 522], "q = (0, 0, 1/2)": [29, 31, 33, 42, 47, 52, 59, 60, 68, 76, 89, 93, 103, 108, 109, 110, 130, 134, 142, 144, 164, 181, 198, 201, 205, 227, 231, 250, 261, 267, 268, 278, 306, 310, 322, 341, 347, 365, 389, 405, 439, 439, 485, 494, 513, 516, 521, 522]}, "dispersion_cm-1": {"(ζ, 0, 0)": {"ζ = 0": [0, 0, 0, 23, 40, 49, 49, 62, 62, 75, 84, 93, 99, 112, 115, 120, 123, 133, 148, 148, 180, 180, 185, 208, 211, 221, 226, 238, 244, 252, 271, 287, 321, 328, 333, 337, 348, 367, 386, 408, 417, 470, 471, 503, 504, 513, 518, 547], "ζ = 1/2*": [8, 12, 25, 37, 38, 46, 48, 62, 74, 76, 77, 81, 91, 97, 110, 120, 131, 133, 143, 151, 169, 176, 190, 207, 215, 222, 233, 243, 247, 259, 276, 291, 308, 315, 321, 343, 346, 369, 391, 407, 428, 450, 480, 503, 504, 512, 524, 547], "ζ = 1": [-37, -14, 16, 22, 45, 47, 52, 65, 65, 65, 77, 101, 103, 103, 109, 114, 119, 123, 145, 152, 159, 172, 198, 200, 212, 226, 233, 241, 271, 282, 284, 289, 294, 302, 304, 336, 347, 373, 401, 401, 437, 442, 493, 495, 498, 501, 536, 547]}, "(0, ζ, 0)": {"ζ = 0": [0, 0, 0, 17, 40, 49, 49, 52, 62, 83, 87, 92, 99, 112, 115, 120, 124, 133, 148, 154, 178, 180, 184, 208, 211, 222, 226, 239, 244, 252, 271, 287, 321, 328, 334, 334, 349, 349, 386, 417, 430, 470, 471, 504, 505, 512, 518, 544], "ζ = 1/2*": [-57, -31, 28, 39, 41, 45, 56, 62, 66, 76, 87, 91, 96, 108, 112, 114, 129, 139, 139, 155, 170, 181, 187, 212, 215, 219, 233, 238, 243, 255, 295, 301, 306, 308, 314, 325, 337, 366, 408, 416, 431, 446, 478, 502, 507, 508, 526, 541], "ζ = 1": [-37, -14, 16, 22, 45, 47, 52, 65, 65, 65, 77, 101, 103, 103, 109, 114, 119, 123, 145, 152, 159, 172, 198, 200, 212, 226, 233, 241, 271, 282, 284, 289, 294, 302, 304, 336, 347, 373, 401, 401, 437, 442, 493, 495, 498, 501, 536, 547]}, "(0, 0, ζ)": {"ζ = 0": [0, 0, 0, 31, 40, 49, 49, 62, 66, 75, 84, 93, 99, 112, 115, 120, 123, 133, 148, 149, 178, 180, 186, 208, 211, 221, 226, 238, 244, 252, 271, 287, 327, 328, 333, 348, 348, 355, 386, 408, 417, 470, 471, 503, 504, 513, 517, 527], "ζ = 1/4*": [15, 20, 32, 44, 44, 46, 59, 61, 73, 74, 78, 85, 107, 108, 112, 115, 132, 132, 138, 147, 170, 183, 191, 205, 213, 226, 227, 245, 248, 259, 267, 278, 316, 322, 334, 344, 344, 361, 388, 407, 423, 459, 477, 501, 509, 514, 519, 525], "ζ = 1/2": [29, 31, 33, 42, 47, 52, 59, 60, 68, 76, 89, 93, 103, 108, 109, 110, 130, 134, 142, 144, 164, 181, 198, 201, 205, 227, 231, 250, 261, 267, 268, 278, 306, 310, 322, 341, 347, 365, 389, 405, 439, 439, 485, 494, 513, 516, 521, 522]}}, "density_of_states": {"bin_width_cm-1": 40, "percent_of_modes": [6, 14, 12, 9, 6, 10, 6, 7, 6, 3, 5, 3, 9, 3], "percent_imaginary": 1.9}, "mean_frequency_cm-1": null, "zero_point_energy_meV_per_atom": null, "vibrational_entropy_J_per_K_mol_atoms": null, "isochoric_heat_capacity_J_per_K_mol_atoms": null}, "structure": {"cell": {"a": 11.661, "b": 7.066, "c": 6.093, "beta": 114.2}, "sites": [["Ag", "4i", 0.4157, 0, 0.6427], ["Pd", "2a", 0, 0, 0], ["Pd", "2c", 0, 0, 0.5], ["Pd", "4e", 0.25, 0.25, 0], ["F", "4i", 0.3636, 0, 0.0794], ["F", "8j", 0.1232, 0.197, 0.174], ["F", "8j", 0.1259, 0.2049, 0.6239]], "relaxed_in": "r²SCAN", "starting_structure": "a calculated one, made by putting other elements into a structure from the Materials Project or the Crystallography Open Database and relaxing it with the learned potential PET-OMat"}, "ground_state": {"method": "r²SCAN", "program": "our DFT code", "energy_above_hull_meV_per_atom": 56, "magnetic_order": "antiferromagnetic"}, "notes_on_the_results": {"notes": ["There are imaginary modes at 3 of the 6 wavevectors that were calculated. The lowest calculated mode is 51i cm⁻¹ at q = (1/2, 1/2, 0). It has 70% of its kinetic energy on F and 25% on Ag. F moves furthest. So the crystal would distort at 0 K, unless zero-point motion prevents it. Heat can make such a structure stable, which harmonic phonons can't show.", "The sums over the modes don't count as values, since they need every mode to be real. With every imaginary mode, which is 1.9% of all, taken as a real one of the same size, the sums over the zone give a mean frequency of 231 cm⁻¹, a zero-point energy of 43.0 meV per atom, and at 298 K an entropy of 31.8 and a heat capacity of 21.8 J/(K·mol of atoms). The lowest gap in the spectrum runs from 379 to 386 cm⁻¹.", "The forces are those of its calculated antiferromagnetic order at 0 K.", "The remaining notes are on the crystal's structure and ground state.", "The crystal's relaxation began in space group Imma with 16 atoms in the primitive cell, and didn't keep that symmetry.", "Without a U, the gap in r²SCAN of a compound with moments on an open d shell can be several times too narrow."]}, "run_times": {"this_property": ["Our DFT code, r²SCAN single point, 131 runs (spin-polarised): from 54 s (32 atoms, 120 k-points) to 6.0 min (64 atoms, 60 k-points) on 16 vCPUs, summing to 7.0 h.", "Our DFT code, PBEsol+U single point, 2 runs (32 atoms, 24 k-points, spin-polarised): 28 to 30 s each on 4 vCPUs (AMD EPYC).", "Our DFT code, PBEsol+U single point (32 atoms, 96 k-points, spin-polarised): 28 s on 16 vCPUs (AMD EPYC).", "Our DFT code, PBEsol+U search for the lowest filling of the orbitals (32 atoms, 9 k-points, spin-polarised, light settings): 34 s on 4 vCPUs (AMD EPYC).", "Our DFT code, PBEsol+U relaxation (32 atoms, 24 k-points, spin-polarised, 10 steps): 31 s on 16 vCPUs (AMD EPYC).", "Our DFT code, PBEsol+U single point with band energies, 2 runs (32 atoms, 96 k-points, spin-polarised): 34 s (bands at 35 k-points) and 51 s (bands at 65 k-points) on 16 vCPUs (AMD EPYC).", "Our DFT code, PBEsol+U DFPT permittivity and Born charges with their ground state (32 atoms, 32 k-points, further k-points of its own for the field's response, spin-polarised): 2.4 min on 16 vCPUs (AMD EPYC).", "phonopy, phonon spectrum and thermal properties from given force constants (16 atoms): 13 s on 4 vCPUs (Intel Xeon).", "phonopy, phonon density of states from given force constants (16 atoms): 6 s on 4 vCPUs (Intel Xeon).", "phonopy, phonon dispersion from given force constants (16 atoms): 1 s on 4 vCPUs (Intel Xeon).", "Together these used 114 vCPU-hours."]}}